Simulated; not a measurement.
{"formula": "MnCoCuZn", "space_group": "F-43m", "property": "orbital make-up of the electronic states", "method": {"name": "r²SCAN, with Löwdin's projections of the states", "program": "our DFT code", "known_error": "In our tests on 61 crystals, our DFT code and VASP agreed within 0.05 eV on a centre and 1 point on a share nine times in ten, but another choice of orbitals often changes a share by 10 to 60% of itself, and typically moves a centre by 0.1 eV, or by 0.3 for an early metal's d and 0.7 for a metal's p."}, "notes": ["Our DFT code projects the states on free atoms' orbitals, made orthogonal by Löwdin's method, and our own script averages over energy, so counts and shares are approximate.", "A shell's centre is the mean energy of the middle 80% of its filled states, over all its element's atoms, and its marks are the means around their 10% and 90% points. Its count includes its share of the bonds, so a formally empty shell has one too.", "In our tests against measurement (in arXiv:1505.05245 and arXiv:2007.11150), r²SCAN put the d states of Zn and Cd 1.6 to 3.2 eV too high.", "Energies are from the Fermi level, and states are counted down to −12 eV, or −17 for Zn 3d. A shell may have gaps between its marks, so its centre is a mean and needn't be a level. Weight in a distant band can pull a mark far out, and the centre too.", "Densities of states are of both spins, and are converged to about 5%, except beside narrow peaks and in dips. Those at the Fermi level are averaged over about 0.1 eV, so beside a steep edge they take in its tail.", "The remaining notes are on the crystal's structure and ground state.", "r²SCAN puts the magnetic metals Cr, Fe and Co too low in energy beside many of their compounds, so one that has been made can seem unstable, most of all where that element is among its competing phases.", "r²SCAN can give a metal moments that are too large, or that the real one lacks, and can choose the wrong order."], "caution": "Some of these results are doubtful; see the notes after them.", "structure": {"cell": {"a": 5.818}, "sites": [["Mn", "4a", 0, 0, 0], ["Co", "4c", 0.25, 0.25, 0.25], ["Cu", "4d", 0.75, 0.75, 0.75], ["Zn", "4b", 0.5, 0.5, 0.5]], "relaxed_in": "r²SCAN", "starting_structure": "a calculated one from the Open Quantum Materials Database"}, "values": {"filled_shells": {"Mn 3d": {"electrons_per_atom": 5.8, "centre_eV": -2.58, "lower_mark_eV": -4.5, "upper_mark_eV": -0.9}, "Co 3d": {"electrons_per_atom": 7.9, "centre_eV": -2.05, "lower_mark_eV": -4.0, "upper_mark_eV": -0.8}, "Cu 3d": {"electrons_per_atom": 9.7, "centre_eV": -3.51, "lower_mark_eV": -4.5, "upper_mark_eV": -2.3}, "Zn 3d": {"electrons_per_atom": 10.0, "centre_eV": -7.37, "lower_mark_eV": -7.6, "upper_mark_eV": -6.8}}, "states_at_the_fermi_level_per_eV_per_atom": 0.28, "mean_states_per_eV_per_atom_in_ranges_from_the_fermi_level": {"−1.5 to 0 eV": 0.85, "−0.3 to 0 eV": 0.31, "0 to 0.3 eV": 0.27, "0 to 1.5 eV": 0.47}, "shares_at_the_fermi_level_percent": {"Mn 3d": 27, "Co 3d": 22, "Cu 3d": 6, "Zn 3d": 1, "the rest": 44}, "states_at_the_fermi_level_per_eV_per_atom_of_its_element": {"Mn 3d": 0.3, "Co 3d": 0.24, "Cu 3d": 0.062, "Zn 3d": 0.011}}, "ground_state": {"method": "r²SCAN", "program": "our DFT code", "energy_above_hull_meV_per_atom": 73, "magnetic_order": "ferromagnetic"}, "notes_on_the_results": {"notes": ["Within 1.5 eV of the Fermi level the density of states, per eV and atom and averaged over about 0.1 eV, is highest (1.74) at −1.25 eV. It stays above half of that from −2.83 to −0.73 eV, which reaches beyond those 1.5 eV. Within 1.5 eV of the Fermi level it is lowest (0.26) at +0.15 eV.", "The rest of the states lies in shells that aren't named, such as most elements' outer s, or in no orbital, as between the atoms. At the Fermi level it is so large that the named shells are a poor description. Most metals' empty p shells aren't projected on, so their neighbours' counts and shares take in part of that weight."]}, "run_times": {"this_property": ["Our DFT code, r²SCAN single point with density of states (4 atoms, 11×11×11 k-mesh, 20×20×20 k-mesh for the density of states, spin-polarised): 71 s on 4 vCPUs (Intel Xeon)."]}}